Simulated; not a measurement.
{"material": "amorphous SiO₂/largely crystalline HfO₂ with an oxide layer of 50% Mg and 50% Zr", "family": "dipole layers between amorphous silica and largely crystalline hafnia", "design": {"dopant": "Zr", "codopant": "Mg", "share": 50}, "added_cations_1e14_per_cm2": {"Mg": 3.63, "Zr": 3.63}, "method": "Learned potentials made this structure. NEP89 quenched the two films, and PET-MAD relaxed them, and then, with every mass set to 25 u, melted the middle of the stack at 5000 K, held it at 3200 K for 4.5 ps, cooled it to 1400 K in 9 ps and then to 100 K, and relaxed it. r²SCAN at 500 eV (PAW, Γ point, dipole correction) then relaxed it for up to 12 steps, towards 0.12 eV/Å. Atoms tagged 0 stayed where the potentials put them, and those tagged 2 moved as one body. The undoped stacks' and crystalline oxides' values were calculated beforehand in the DFT code, with the same PAW files. A threshold shift is the vacuum step of a blank, which is the same stack with a layer of HfO₂, less this stack's.", "check_against_measurements": "This method missed its check: for six elements, differences between mean shifts were 0.32 V off, where 0.25 was allowed and predicting no change gives 0.44. That supports a large change's direction, and not its size. The other quantities are unchecked. No measured shift was compared for Zr.", "limits": "There is no silicon channel, gate metal or fixed charge, and the layer was put at the interface by hand. The potentials have no explicit long-range electrostatics. PET-MAD's energies favour large dipoles more than r²SCAN's do, so it probably exaggerates differences between layers. The slab's free faces can set its gap. The melt's height is fixed by an assumed volume for each oxide, which the added thickness mostly repeats.", "note": "This is one small glass. Its step scatters from glass to glass by 0.6 to 1.2 V, depending on the layer, so only the mean of many is a prediction. A state's shares are as the DFT code divides it among the atoms, and another division would give other shares.", "zero_of_the_shifts": "The blank only adds HfO₂ to HfO₂, which should shift nothing, yet its vacuum step lies 0.26 ± 0.05 V from that of the stack with no layer, for an unknown cause. So the zero of these shifts is unsure by about that much, and those from the blank were mostly more negative than the measured ones. This layer's mean shift is negative from the blank and positive from the stack with no layer, so the calculation doesn't show which way it moves a threshold.", "threshold_shift_of_all_cells_V": {"mean": -0.186, "standard_error": 0.068, "cells": 127, "mean_from_the_stack_with_no_layer": 0.075}, "r2SCAN": {"vacuum_step_hafnia_less_silica_eV": -0.481, "slab_gap_eV": 4.242, "highest_filled_state_shares": {"O": 0.96, "Si": 0.01, "Hf": 0.02, "Zr": 0.01, "Mg": 0.0}, "lowest_empty_state_shares": {"O": 0.63, "Si": 0.3, "Hf": 0.02, "Zr": 0.04, "Mg": 0.01}, "threshold_shift_V": -1.163, "largest_force_left_eV_per_angstrom": 0.077, "dopants": {"Mg": {"effective_coordination_number": 5.26, "oxygen_bond_angstrom": 2.115, "share_of_its_oxygens_on_Si": 0.44, "share_of_its_oxygens_on_Hf": 0.5}, "Zr": {"effective_coordination_number": 4.76, "oxygen_bond_angstrom": 2.045, "share_of_its_oxygens_on_Si": 0.5, "share_of_its_oxygens_on_Hf": 0.33}}, "Si_O_Si_bridges": 40, "oxygens_on_one_Si": 15, "O_O_bonds": 0}, "structure_from_the_learned_potentials": {"cell_angstrom": [10.5, 10.5, 28.0], "elements": "O Si Si O O Si Si O O Si O O Si O O O O O Si O O O O O O O O O Si O O Si O O O Si Si O O O Si O O O Si O O Si O O Si Si Si O Si O O O O Si O O Si Si Si O Si Si O O O O O O Hf O Hf Hf O O O O Hf Hf O Hf O O O O O O Hf Hf O O Hf Hf O O Hf O O Hf Hf O O O O Hf Hf O O Hf O O Hf O O O O O Hf O O Hf O Hf O Hf O O O O Hf O O O Hf O O O O Hf O Zr O O O O O Zr Mg Mg O Mg O Zr O O O Zr Mg O", "tags": "01110100000101101000111101010101000000001111011110100011100101011101100111221122212122111222121122112212222111121121112212121211122222121122112111111111111111111111", "positions_angstrom": [[0.079, 10.281, 7.56], [9.746, 8.827, 13.984], [7.043, 6.391, 10.141], [1.165, 3.696, 9.744], [1.404, 2.57, 7.357], [6.884, 3.39, 9.041], [5.028, 10.358, 6.925], [2.867, 2.865, 5.247], [10.083, 4.404, 7.58], [9.795, 4.608, 5.969], [2.537, 8.238, 8.329], [8.169, 2.77, 9.788], [1.362, 2.436, 5.735], [1.694, 6.33, 14.19], [6.227, 9.551, 10.928], [9.0, 10.304, 5.401], [8.408, 6.841, 11.008], [5.268, 10.115, 8.504], [1.043, 3.939, 8.157], [8.203, 4.44, 5.618], [10.223, 7.979, 12.518], [5.88, 6.182, 11.243], [10.061, 1.081, 9.62], [0.246, 8.98, 9.938], [4.459, 1.349, 6.621], [9.238, 9.161, 17.317], [0.972, 0.906, 5.345], [6.6, 7.632, 9.138], [0.024, 10.211, 5.923], [3.528, 5.763, 12.237], [4.045, 9.175, 6.392], [4.98, 2.124, 11.241], [6.815, 3.069, 7.401], [0.403, 8.743, 5.402], [2.076, 5.134, 7.762], [9.358, 0.05, 8.613], [3.682, 5.298, 7.984], [0.218, 3.483, 5.208], [10.279, 6.094, 5.519], [7.656, 1.917, 5.282], [4.28, 6.326, 10.921], [10.033, 2.943, 11.601], [10.499, 10.202, 14.425], [4.067, 3.338, 11.748], [0.621, 7.326, 6.142], [3.953, 5.465, 9.565], [8.313, 9.23, 13.293], [6.492, 9.261, 9.394], [8.215, 9.537, 9.29], [2.228, 7.192, 5.931], [2.661, 7.628, 14.444], [4.264, 2.882, 6.093], [7.805, 0.562, 6.147], [8.265, 0.832, 7.692], [9.165, 1.908, 10.712], [5.635, 2.676, 9.814], [7.085, 5.021, 9.252], [6.435, 10.212, 6.142], [4.238, 3.925, 7.35], [0.679, 4.048, 11.265], [4.31, 6.599, 7.23], [0.193, 5.601, 11.139], [3.308, 7.849, 6.94], [3.289, 4.252, 12.819], [0.988, 8.384, 8.731], [2.961, 8.716, 13.284], [7.058, 3.302, 5.83], [9.677, 6.463, 12.081], [4.04, 0.796, 11.114], [5.545, 3.432, 5.213], [0.199, 7.421, 7.726], [8.583, 0.699, 11.593], [9.446, 7.281, 19.137], [9.673, 1.394, 16.854], [4.011, 3.884, 21.266], [0.13, 3.887, 22.74], [5.443, 9.166, 18.709], [10.485, 5.777, 15.148], [5.427, 5.639, 20.783], [2.897, 5.634, 20.978], [2.571, 0.383, 22.789], [6.735, 0.292, 18.74], [6.675, 2.133, 22.366], [0.205, 5.518, 18.619], [8.148, 5.634, 20.978], [6.676, 9.133, 22.366], [8.668, 1.762, 14.166], [4.2, 7.279, 15.082], [1.466, 0.221, 18.345], [7.82, 7.383, 22.79], [5.38, 3.887, 22.738], [5.424, 2.137, 20.781], [7.795, 4.078, 16.687], [1.426, 9.132, 22.368], [1.534, 3.837, 18.992], [4.285, 0.469, 19.108], [1.426, 5.633, 22.369], [4.013, 7.384, 21.267], [1.41, 7.528, 18.554], [9.555, 3.809, 18.924], [1.426, 2.133, 22.366], [0.13, 0.387, 22.74], [4.029, 9.121, 17.22], [9.263, 3.884, 21.266], [9.262, 7.386, 21.266], [0.129, 7.389, 22.742], [0.175, 2.138, 20.783], [1.63, 2.356, 16.82], [9.526, 0.454, 19.197], [8.102, 7.442, 17.517], [5.574, 5.697, 18.659], [2.898, 9.133, 20.978], [1.706, 3.873, 12.517], [0.318, 2.046, 18.544], [7.821, 0.383, 22.789], [4.18, 7.369, 19.1], [2.851, 3.866, 17.536], [4.254, 3.927, 19.174], [2.571, 7.381, 22.791], [2.897, 2.136, 20.977], [3.923, 7.876, 10.719], [8.148, 9.135, 20.978], [2.937, 7.322, 17.3], [2.572, 3.883, 22.792], [6.374, 3.893, 15.363], [9.262, 0.385, 21.265], [7.236, 2.192, 17.235], [7.914, 0.275, 17.129], [6.758, 4.093, 18.592], [4.011, 0.385, 21.265], [5.379, 0.388, 22.739], [0.177, 5.639, 20.784], [8.148, 2.135, 20.976], [5.379, 7.387, 22.742], [0.22, 9.228, 18.702], [0.176, 9.137, 20.782], [4.358, 2.456, 17.146], [6.636, 8.918, 16.923], [6.676, 5.633, 22.368], [5.426, 9.137, 20.783], [6.743, 7.413, 18.993], [4.086, 0.594, 15.408], [7.822, 3.883, 22.791], [5.697, 2.22, 18.665], [1.974, 8.245, 15.805], [7.315, 0.536, 13.298], [4.106, 5.548, 17.148], [9.326, 5.815, 17.029], [9.431, 5.602, 13.397], [1.495, 5.467, 16.921], [6.838, 0.31, 15.348], [5.157, 9.493, 15.369], [5.119, 5.455, 15.353], [4.959, 2.457, 15.19], [6.063, 1.85, 12.426], [3.132, 0.635, 17.261], [5.584, 9.627, 13.405], [10.325, 1.796, 15.065], [9.636, 7.658, 15.113], [9.767, 3.835, 15.514], [6.744, 5.996, 16.807], [4.288, 9.467, 11.887], [8.976, 9.171, 11.263], [3.824, 4.038, 14.335]]}, "structure_after_r2SCAN": {"cell_angstrom": [10.5, 10.5, 28.0], "elements": "O Si Si O O Si Si O O Si O O Si O O O O O Si O O O O O O O O O Si O O Si O O O Si Si O O O Si O O O Si O O Si O O Si Si Si O Si O O O O Si O O Si Si Si O Si Si O O O O O O Hf O Hf Hf O O O O Hf Hf O Hf O O O O O O Hf Hf O O Hf Hf O O Hf O O Hf Hf O O O O Hf Hf O O Hf O O Hf O O O O O Hf O O Hf O Hf O Hf O O O O Hf O O O Hf O O O O Hf O Zr O O O O O Zr Mg Mg O Mg O Zr O O O Zr Mg O", "tags": "01110100000101101000111101010101000000001111011110100011100101011101100111221122212122111222121122112212222111121121112212121211122222121122112111111111111111111111", "positions_angstrom": [[0.079, 10.281, 7.56], [9.472, 9.071, 13.88], [6.92, 6.448, 10.008], [1.069, 3.759, 9.751], [1.404, 2.57, 7.357], [6.774, 3.463, 8.998], [5.028, 10.358, 6.925], [2.867, 2.865, 5.247], [10.083, 4.404, 7.58], [9.795, 4.608, 5.969], [2.537, 8.238, 8.329], [8.024, 2.842, 9.761], [1.362, 2.436, 5.735], [1.353, 6.512, 13.896], [6.229, 9.486, 10.879], [9.0, 10.304, 5.401], [8.249, 6.99, 10.827], [5.268, 10.115, 8.504], [1.043, 3.939, 8.157], [8.203, 4.44, 5.618], [9.864, 8.229, 12.373], [5.813, 6.22, 11.164], [9.952, 1.159, 9.619], [0.206, 9.13, 9.826], [4.459, 1.349, 6.621], [8.705, 9.438, 17.012], [0.972, 0.906, 5.345], [6.474, 7.654, 8.984], [0.024, 10.211, 5.923], [3.424, 5.83, 12.166], [4.045, 9.175, 6.392], [4.735, 2.255, 11.079], [6.815, 3.069, 7.401], [0.403, 8.743, 5.402], [2.076, 5.134, 7.762], [9.358, 0.05, 8.613], [3.682, 5.298, 7.984], [0.218, 3.483, 5.208], [10.279, 6.094, 5.519], [7.656, 1.917, 5.282], [4.216, 6.36, 10.868], [9.84, 3.059, 11.55], [10.228, 10.457, 14.254], [3.7, 3.36, 11.609], [0.621, 7.326, 6.142], [3.919, 5.444, 9.556], [7.96, 9.448, 13.364], [6.466, 9.256, 9.319], [8.159, 9.537, 9.239], [2.228, 7.192, 5.931], [2.328, 7.805, 14.12], [4.264, 2.882, 6.093], [7.805, 0.562, 6.147], [8.265, 0.832, 7.692], [9.012, 1.973, 10.673], [5.457, 2.841, 9.716], [6.981, 5.089, 9.125], [6.435, 10.212, 6.142], [4.238, 3.925, 7.35], [0.461, 4.183, 11.205], [4.31, 6.599, 7.23], [0.012, 5.75, 11.028], [3.308, 7.849, 6.94], [3.038, 4.333, 12.713], [0.976, 8.435, 8.696], [2.654, 8.88, 12.942], [7.058, 3.302, 5.83], [9.481, 6.665, 11.92], [3.923, 0.868, 10.83], [5.545, 3.432, 5.213], [0.199, 7.421, 7.726], [8.324, 0.817, 11.536], [8.882, 7.567, 18.851], [9.225, 1.627, 16.616], [3.399, 4.158, 20.971], [-0.483, 4.161, 22.445], [4.893, 9.442, 18.43], [10.144, 5.983, 14.944], [4.814, 5.913, 20.488], [2.285, 5.908, 20.683], [1.959, 0.657, 22.493], [6.169, 0.549, 18.474], [6.062, 2.407, 22.071], [-0.317, 5.776, 18.34], [7.536, 5.908, 20.683], [6.063, 9.407, 22.071], [8.321, 1.988, 14.054], [3.849, 7.496, 14.784], [0.914, 0.492, 18.118], [7.208, 7.656, 22.495], [4.768, 4.161, 22.443], [4.812, 2.411, 20.486], [7.399, 4.352, 16.558], [0.814, 9.406, 22.073], [0.979, 4.081, 18.642], [3.713, 0.729, 18.824], [0.813, 5.907, 22.074], [3.4, 7.658, 20.972], [0.842, 7.816, 18.205], [8.976, 4.096, 18.594], [0.813, 2.407, 22.071], [-0.482, 0.661, 22.444], [3.496, 9.37, 16.956], [8.651, 4.158, 20.971], [8.65, 7.66, 20.971], [-0.483, 7.662, 22.447], [-0.437, 2.412, 20.488], [1.187, 2.548, 16.513], [8.93, 0.723, 18.899], [7.573, 7.72, 17.237], [5.034, 5.985, 18.386], [2.286, 9.407, 20.683], [1.441, 4.048, 12.487], [-0.21, 2.293, 18.282], [7.209, 0.657, 22.494], [3.603, 7.621, 18.808], [2.386, 4.097, 17.229], [3.672, 4.193, 18.882], [1.958, 7.655, 22.496], [2.285, 2.41, 20.682], [3.873, 7.894, 10.594], [7.535, 9.409, 20.683], [2.41, 7.558, 17.01], [1.959, 4.157, 22.497], [6.057, 4.093, 15.186], [8.649, 0.659, 20.97], [6.857, 2.485, 17.147], [7.406, 0.576, 16.902], [6.199, 4.383, 18.381], [3.398, 0.659, 20.97], [4.767, 0.662, 22.444], [-0.436, 5.912, 20.489], [7.536, 2.409, 20.681], [4.767, 7.661, 22.446], [-0.345, 9.497, 18.423], [-0.436, 9.411, 20.487], [3.922, 2.692, 16.879], [6.128, 9.218, 16.617], [6.064, 5.907, 22.073], [4.814, 9.411, 20.488], [6.184, 7.712, 18.705], [3.525, 0.812, 15.12], [7.209, 4.157, 22.496], [5.197, 2.492, 18.425], [1.616, 8.487, 15.432], [7.004, 0.787, 13.236], [3.618, 5.794, 16.849], [8.844, 6.082, 16.764], [9.116, 5.8, 13.197], [1.044, 5.742, 16.657], [6.182, 0.809, 15.189], [4.616, 9.748, 15.129], [4.761, 5.643, 15.129], [4.718, 2.559, 15.021], [5.79, 2.05, 12.286], [2.602, 0.878, 16.996], [5.274, 9.833, 13.224], [10.03, 2.052, 14.9], [9.389, 7.873, 14.962], [9.461, 4.064, 15.345], [6.263, 6.248, 16.574], [4.104, 9.566, 11.669], [8.348, 9.28, 11.335], [3.528, 4.138, 14.229]]}, "run_times": ["melt and quench of 2 cells with the learned potential PET-MAD, 64 runs (164 atoms): 2,145 to 4,724 s each on 4 vCPUs (AMD EPYC, Intel Xeon).", "r²SCAN relaxation, 127 runs (164 atoms): 98 to 1,416 s each on 16 vCPUs (AMD EPYC, Intel Xeon).", "HSE06 single point, 4 runs (164 atoms): 370 to 740 s each on 16 vCPUs (AMD EPYC, Intel Xeon)."]}